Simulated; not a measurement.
{"material": "amorphous SiO₂/largely crystalline HfO₂ with an oxide layer of 75% Mg and 25% Li", "family": "dipole layers between amorphous silica and largely crystalline hafnia", "design": {"dopant": "Mg", "codopant": "Li", "share": 25}, "added_cations_1e14_per_cm2": {"Li": 1.81, "Mg": 5.44}, "method": "Learned potentials made this structure. NEP89 quenched the two films, and PET-MAD relaxed them, and then, with every mass set to 25 u, melted the middle of the stack at 5000 K, held it at 3200 K for 4.5 ps, cooled it to 1400 K in 9 ps and then to 100 K, and relaxed it. r²SCAN at 500 eV (PAW, Γ point, dipole correction) then relaxed it for up to 12 steps, towards 0.12 eV/Å. Atoms tagged 0 stayed where the potentials put them, and those tagged 2 moved as one body. The undoped stacks' and crystalline oxides' values were calculated beforehand in the DFT code, with the same PAW files. A threshold shift is the vacuum step of a blank, which is the same stack with a layer of HfO₂, less this stack's.", "check_against_measurements": "This method missed its check: for six elements, differences between mean shifts were 0.32 V off, where 0.25 was allowed and predicting no change gives 0.44. That supports a large change's direction, and not its size. The other quantities are unchecked. No measured shift was compared for Li.", "limits": "There is no silicon channel, gate metal or fixed charge, and the layer was put at the interface by hand. The potentials have no explicit long-range electrostatics. PET-MAD's energies favour large dipoles more than r²SCAN's do, so it probably exaggerates differences between layers. The slab's free faces can set its gap. The melt's height is fixed by an assumed volume for each oxide, which the added thickness mostly repeats.", "note": "This is one small glass. Its step scatters from glass to glass by 0.6 to 1.2 V, depending on the layer, so only the mean of many is a prediction. A state's shares are as the DFT code divides it among the atoms, and another division would give other shares.", "zero_of_the_shifts": "The blank only adds HfO₂ to HfO₂, which should shift nothing, yet its vacuum step lies 0.26 ± 0.05 V from that of the stack with no layer, for an unknown cause. So the zero of these shifts is unsure by about that much, and those from the blank were mostly more negative than the measured ones.", "threshold_shift_of_all_cells_V": {"mean": -0.521, "standard_error": 0.086, "cells": 126, "mean_from_the_stack_with_no_layer": -0.262}, "r2SCAN": {"vacuum_step_hafnia_less_silica_eV": -2.157, "slab_gap_eV": 3.547, "highest_filled_state_shares": {"Si": 0.04, "O": 0.95, "Hf": 0.0, "Mg": 0.02, "Li": 0.0}, "lowest_empty_state_shares": {"Si": 0.0, "O": 0.4, "Hf": 0.6, "Mg": 0.0, "Li": 0.0}, "threshold_shift_V": 0.631, "largest_force_left_eV_per_angstrom": 0.112, "dopants": {"Li": {"effective_coordination_number": 2.8, "oxygen_bond_angstrom": 1.932, "share_of_its_oxygens_on_Si": 1.0, "share_of_its_oxygens_on_Hf": 0.0}, "Mg": {"effective_coordination_number": 4.0, "oxygen_bond_angstrom": 1.982, "share_of_its_oxygens_on_Si": 0.59, "share_of_its_oxygens_on_Hf": 0.64}}, "Si_O_Si_bridges": 39, "oxygens_on_one_Si": 18, "O_O_bonds": 0}, "structure_from_the_learned_potentials": {"cell_angstrom": [10.5, 10.5, 28.0], "elements": "Si Si O O Si O Si O Si Si O O O O O O Si O O Si O O Si O O O O O Si O O O O Si O O Si Si O O Si O Si Si O O Si Si O O O O O O Si O O O O O O O Si O O Si O Si Si O O Si O O O Hf Hf O Hf Hf O Hf Hf O O O O O O Hf O O O O O O O O O Hf Hf O O O Hf Hf O O O Hf O O O O Hf O Hf O O Hf Hf O Hf Hf Hf Hf O O O O O Hf O Hf O O O O O Hf O O O Hf Mg Mg O O Mg Mg Li O Mg O O Li O O Mg", "tags": "101011110001111000100001101100000001100111100011101010011100011000010001112212221112122122111221222121121112122221211122121121211122221121211122111111111111111", "positions_angstrom": [[9.18, 2.152, 14.77], [3.743, 7.962, 6.14], [0.055, 7.295, 16.94], [6.683, 7.696, 8.035], [9.528, 7.777, 12.162], [1.26, 7.792, 9.538], [2.686, 3.005, 13.529], [2.728, 5.643, 9.257], [7.82, 4.75, 7.193], [2.595, 2.684, 7.47], [5.491, 1.182, 6.307], [4.604, 1.354, 10.636], [6.162, 3.186, 12.11], [3.634, 9.617, 14.231], [2.704, 7.378, 12.928], [7.615, 5.301, 8.712], [2.109, 6.927, 8.45], [10.08, 1.79, 8.306], [6.305, 6.576, 10.485], [6.416, 6.373, 8.92], [4.412, 10.348, 8.269], [3.906, 3.559, 7.789], [4.159, 0.345, 6.732], [9.362, 8.826, 15.192], [7.987, 7.586, 12.717], [9.396, 4.462, 7.03], [2.296, 1.44, 13.752], [6.136, 9.753, 10.242], [6.806, 7.455, 6.424], [1.114, 6.364, 7.318], [6.284, 1.548, 8.803], [2.072, 2.208, 8.906], [2.573, 7.153, 5.288], [4.028, 4.717, 8.91], [5.128, 5.672, 8.257], [0.305, 2.014, 10.873], [10.387, 8.75, 9.381], [6.64, 1.864, 7.238], [7.368, 5.939, 6.168], [3.513, 3.08, 12.179], [3.916, 8.099, 13.672], [8.989, 3.235, 13.56], [9.133, 7.756, 16.334], [9.496, 8.738, 6.496], [3.752, 9.564, 5.84], [1.523, 3.654, 6.796], [2.562, 0.208, 14.776], [0.668, 1.439, 9.461], [4.724, 4.051, 10.208], [0.493, 5.216, 5.1], [0.039, 6.551, 12.349], [6.892, 3.44, 6.961], [7.652, 2.237, 15.411], [9.544, 8.254, 8.057], [1.056, 6.641, 5.726], [9.41, 8.268, 10.589], [0.528, 10.245, 9.452], [1.173, 9.86, 14.87], [3.296, 7.754, 7.705], [2.926, 1.389, 6.579], [8.011, 1.134, 6.84], [3.624, 3.532, 14.756], [4.819, 2.807, 11.302], [10.473, 7.84, 5.543], [5.292, 7.533, 5.808], [9.605, 1.288, 6.812], [10.063, 10.273, 6.43], [5.367, 0.405, 9.524], [0.107, 3.94, 6.092], [7.954, 8.522, 5.953], [10.096, 2.412, 5.704], [10.197, 9.811, 14.228], [0.721, 4.089, 17.36], [8.152, 0.405, 17.525], [1.864, 4.09, 21.083], [8.583, 0.589, 22.464], [7.211, 2.308, 17.435], [4.582, 7.595, 20.889], [3.337, 0.591, 22.474], [5.998, 2.341, 21.364], [8.108, 6.592, 15.824], [6.608, 7.27, 14.293], [1.432, 2.127, 17.144], [9.834, 4.093, 20.878], [0.527, 2.261, 19.141], [9.833, 0.592, 20.882], [4.633, 2.344, 22.84], [5.794, 9.395, 19.149], [4.582, 0.595, 20.886], [0.75, 5.841, 21.364], [0.217, 9.274, 19.289], [9.424, 0.698, 14.057], [5.643, 0.749, 17.151], [9.831, 7.592, 20.879], [1.863, 7.593, 21.084], [6.687, 8.95, 15.305], [9.881, 2.344, 22.838], [7.441, 9.342, 22.888], [7.44, 5.837, 22.893], [6.719, 9.472, 17.171], [5.997, 9.341, 21.366], [10.438, 2.325, 15.757], [5.745, 4.146, 17.124], [2.19, 2.342, 22.9], [1.562, 5.917, 17.263], [9.731, 0.596, 18.811], [3.427, 5.05, 17.5], [2.191, 9.342, 22.899], [8.265, 4.11, 17.234], [3.335, 7.591, 22.476], [7.112, 0.591, 21.073], [4.583, 4.099, 20.889], [1.862, 0.591, 21.086], [5.756, 7.479, 17.332], [0.75, 2.341, 21.368], [5.796, 2.391, 19.19], [7.103, 5.775, 17.59], [5.566, 5.811, 19.224], [9.882, 9.338, 22.839], [8.586, 7.588, 22.465], [9.694, 4.134, 18.749], [7.439, 2.339, 22.887], [4.399, 0.738, 18.712], [4.404, 7.803, 18.782], [0.749, 9.34, 21.367], [4.236, 5.198, 15.572], [7.113, 4.091, 21.074], [3.297, 9.639, 18.757], [8.471, 5.862, 18.967], [3.235, 2.396, 18.422], [7.109, 7.589, 21.08], [3.335, 4.091, 22.475], [9.881, 5.839, 22.836], [8.586, 4.089, 22.463], [0.592, 5.818, 19.225], [4.486, 7.157, 14.915], [4.632, 5.842, 22.85], [8.388, 8.303, 17.687], [2.189, 5.842, 22.895], [4.52, 3.996, 18.781], [6.108, 5.242, 14.555], [2.661, 7.492, 17.87], [4.634, 9.344, 22.845], [5.995, 5.839, 21.372], [9.752, 7.448, 18.994], [1.602, 9.208, 17.864], [8.545, 2.375, 18.971], [2.852, 0.874, 16.221], [6.521, 8.292, 11.295], [6.985, 3.533, 13.85], [1.653, 7.498, 11.448], [5.343, 8.105, 12.856], [1.465, 5.924, 13.557], [0.599, 0.358, 17.406], [1.394, 3.947, 13.295], [6.432, 4.758, 10.984], [2.223, 5.815, 15.365], [10.259, 9.094, 12.796], [10.437, 3.142, 12.289]]}, "structure_after_r2SCAN": {"cell_angstrom": [10.5, 10.5, 28.0], "elements": "Si Si O O Si O Si O Si Si O O O O O O Si O O Si O O Si O O O O O Si O O O O Si O O Si Si O O Si O Si Si O O Si Si O O O O O O Si O O O O O O O Si O O Si O Si Si O O Si O O O Hf Hf O Hf Hf O Hf Hf O O O O O O Hf O O O O O O O O O Hf Hf O O O Hf Hf O O O Hf O O O O Hf O Hf O O Hf Hf O Hf Hf Hf Hf O O O O O Hf O Hf O O O O O Hf O O O Hf Mg Mg O O Mg Mg Li O Mg O O Li O O Mg", "tags": "101011110001111000100001101100000001100111100011101010011100011000010001112212221112122122111221222121121112122221211122121121211122221121211122111111111111111", "positions_angstrom": [[8.99, 2.15, 14.797], [3.743, 7.962, 6.14], [-0.136, 7.314, 17.024], [6.683, 7.696, 8.035], [9.382, 7.782, 12.178], [1.248, 7.796, 9.533], [2.567, 3.034, 13.467], [2.727, 5.643, 9.26], [7.82, 4.75, 7.193], [2.595, 2.684, 7.47], [5.491, 1.182, 6.307], [4.578, 1.371, 10.629], [6.059, 3.217, 12.163], [3.44, 9.637, 14.287], [2.537, 7.399, 12.966], [7.615, 5.301, 8.712], [2.109, 6.927, 8.45], [10.08, 1.79, 8.306], [6.274, 6.579, 10.488], [6.416, 6.373, 8.92], [4.412, 10.348, 8.269], [3.906, 3.559, 7.789], [4.159, 0.345, 6.732], [9.197, 8.857, 15.269], [7.834, 7.609, 12.74], [9.396, 4.462, 7.03], [2.168, 1.472, 13.692], [6.1, 9.769, 10.266], [6.806, 7.455, 6.424], [1.114, 6.364, 7.318], [6.284, 1.548, 8.803], [2.072, 2.208, 8.906], [2.573, 7.153, 5.288], [4.028, 4.717, 8.91], [5.128, 5.672, 8.257], [0.272, 2.065, 10.866], [10.371, 8.754, 9.388], [6.64, 1.864, 7.238], [7.368, 5.939, 6.168], [3.402, 3.097, 12.123], [3.743, 8.127, 13.714], [8.849, 3.25, 13.596], [8.946, 7.79, 16.406], [9.496, 8.738, 6.496], [3.752, 9.564, 5.84], [1.523, 3.654, 6.796], [2.375, 0.274, 14.765], [0.66, 1.454, 9.468], [4.717, 4.061, 10.211], [0.493, 5.216, 5.1], [-0.138, 6.535, 12.406], [6.892, 3.44, 6.961], [7.467, 2.257, 15.448], [9.544, 8.254, 8.057], [1.056, 6.641, 5.726], [9.397, 8.259, 10.6], [0.499, 10.253, 9.486], [0.974, 9.957, 14.887], [3.296, 7.754, 7.705], [2.926, 1.389, 6.579], [8.011, 1.134, 6.84], [3.497, 3.594, 14.691], [4.748, 2.824, 11.302], [10.473, 7.84, 5.543], [5.292, 7.533, 5.808], [9.605, 1.288, 6.812], [10.063, 10.273, 6.43], [5.35, 0.419, 9.522], [0.107, 3.94, 6.092], [7.954, 8.522, 5.953], [10.096, 2.412, 5.704], [10.0, 9.833, 14.263], [0.491, 4.077, 17.426], [7.943, 0.406, 17.576], [1.582, 4.086, 21.154], [8.302, 0.585, 22.536], [6.995, 2.303, 17.476], [4.3, 7.591, 20.961], [3.055, 0.587, 22.546], [5.716, 2.336, 21.436], [7.933, 6.618, 15.892], [6.448, 7.288, 14.329], [1.222, 2.117, 17.195], [9.552, 4.089, 20.95], [0.276, 2.268, 19.219], [9.551, 0.588, 20.954], [4.351, 2.34, 22.912], [5.566, 9.397, 19.225], [4.301, 0.591, 20.958], [0.468, 5.837, 21.436], [-0.027, 9.262, 19.367], [9.185, 0.698, 14.073], [5.435, 0.747, 17.212], [9.55, 7.588, 20.951], [1.581, 7.589, 21.156], [6.514, 8.946, 15.371], [9.599, 2.34, 22.91], [7.159, 9.338, 22.96], [7.158, 5.833, 22.965], [6.505, 9.474, 17.228], [5.716, 9.337, 21.438], [10.231, 2.288, 15.808], [5.523, 4.123, 17.189], [1.908, 2.337, 22.972], [1.347, 5.888, 17.323], [9.514, 0.597, 18.874], [3.187, 4.982, 17.527], [1.909, 9.338, 22.971], [8.053, 4.109, 17.285], [3.053, 7.587, 22.548], [6.83, 0.587, 21.144], [4.301, 4.094, 20.96], [1.581, 0.587, 21.158], [5.539, 7.481, 17.384], [0.468, 2.337, 21.44], [5.566, 2.39, 19.264], [6.881, 5.763, 17.612], [5.317, 5.806, 19.283], [9.6, 9.333, 22.91], [8.305, 7.584, 22.537], [9.455, 4.13, 18.809], [7.158, 2.335, 22.959], [4.188, 0.733, 18.769], [4.209, 7.788, 18.855], [0.467, 9.336, 21.439], [4.043, 5.214, 15.616], [6.831, 4.087, 21.146], [3.105, 9.632, 18.698], [8.214, 5.868, 19.011], [3.006, 2.372, 18.504], [6.828, 7.585, 21.152], [3.053, 4.087, 22.547], [9.6, 5.834, 22.907], [8.304, 4.084, 22.535], [0.326, 5.804, 19.296], [4.314, 7.171, 14.947], [4.35, 5.838, 22.922], [8.186, 8.333, 17.748], [1.908, 5.838, 22.967], [4.286, 3.98, 18.835], [5.971, 5.272, 14.669], [2.422, 7.405, 18.083], [4.352, 9.34, 22.917], [5.714, 5.835, 21.444], [9.517, 7.428, 19.058], [1.365, 9.147, 17.957], [8.306, 2.372, 19.017], [2.645, 0.996, 16.191], [6.351, 8.29, 11.332], [6.838, 3.569, 13.906], [1.512, 7.472, 11.453], [5.173, 8.135, 12.897], [1.3, 5.938, 13.602], [0.428, 0.349, 17.51], [1.271, 3.975, 13.264], [6.385, 4.765, 11.005], [2.03, 5.854, 15.428], [10.083, 9.091, 12.852], [10.293, 3.161, 12.284]]}, "run_times": ["melt and quench of 2 cells with the learned potential PET-MAD, 64 runs (159 atoms): 2,486 to 4,878 s each on 4 vCPUs (AMD EPYC, Intel Xeon).", "r²SCAN relaxation, 127 runs (159 atoms): 87 to 1,360 s each on 16 vCPUs (AMD EPYC, Intel Xeon).", "HSE06 single point, 4 runs (159 atoms): 569 to 758 s each on 16 vCPUs (Intel Xeon)."]}